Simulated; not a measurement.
{"formula": "Ir3Ge7", "space_group": "Im-3m", "property": "plasma frequency and Fermi velocity", "method": {"name": "r²SCAN", "program": "The DFT code and BoltzTraP2 26.3.1", "known_error": "In our tests on 28 metals, its plasma frequencies missed the measured ones by 13% in the median and were mostly too high, most of all in the magnets Fe and FeSn, at 1.7 and 2.6 times the measured."}, "notes": ["BoltzTraP2 interpolated the bands from 413 irreducible k-points. The sums over the Fermi surface are at 300 K, without spin–orbit coupling. The plasma frequency is Drude's, unscreened. All electrons are taken to have one mean free path λ, which isn't calculated. Correlations that make electrons heavier are left out."], "caution": "Some of these results are doubtful; see the notes after them.", "structure": {"cell": {"a": 8.704}, "sites": [["Ir", "12e", 0.3398, 0, 0], ["Ge", "12d", 0.25, 0, 0.5], ["Ge", "16f", 0.1673, 0.1673, 0.1673]], "relaxed_in": "r²SCAN", "starting_structure": "a calculated one from the Materials Project"}, "values": {"plasma_frequency_eV": 1.21, "rms_fermi_velocity_1e5_m_per_s": 3.79, "resistivity_times_mean_free_path_1e-16_ohm_m2": 135}, "ground_state": {"method": "r²SCAN", "program": "dft", "energy_above_hull_meV_per_atom": 10, "magnetic_order": "none"}, "notes_on_the_results": {"notes": ["These figures aren't quite converged: between the two densest k-meshes that were used, the plasma frequency differs by 4%.", "A check of the slopes at some points suggests that the interpolation makes the plasma frequency about 4% too low.", "In this method it has few carriers, whose number rests on a slight overlap of the bands, so these figures are only rough.", "The remaining notes are on the crystal's structure and ground state.", "Spin–orbit coupling takes the ground state's density of states at the Fermi level from 0.07 to 0.13 per eV per atom."]}, "run_times": {"this_property": ["r²SCAN single point with band energies (20 atoms, 6×6×6 k-mesh, bands at 16 k-points): 52 s on 4 vCPUs (Intel Xeon).", "r²SCAN single point with band energies, 8 runs (20 atoms, 6×6×6 k-mesh): from 9 s (bands at 35 k-points) to 55 s (bands at 413 k-points) on 16 vCPUs (AMD EPYC), summing to 4.3 min.", "BoltzTraP2, band interpolation and Boltzmann transport, 5 runs (20 atoms, 6 bands): from 2 s (16 irreducible k-points) to 4 s (413 irreducible k-points) on 4 vCPUs (Intel Xeon), summing to 15 s.", "Together these used 74 vCPU-minutes."]}}